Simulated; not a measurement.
{"formula": "Ag2Mo2O5(SeO3)2", "space_group": "C2/c", "property": "band gap under pressure", "method": {"name": "r²SCAN, from cells of slightly less and more volume with the shape and atoms relaxed, at 0 K", "program": "dft", "known_error": "In our tests of r²SCAN on nine mostly stiff crystals without moments, the gap's dE/d ln V was on average 1.0 eV from the measured one and its dE/dP 7 meV per GPa, though a soft crystal's error per GPa can be many times that."}, "notes": ["The remaining notes are on the crystal's structure and ground state.", "r²SCAN puts Cu's and Ag's filled d levels too high, so such a compound's gap is typically 0.8 to 1.5 eV too narrow, and can close."], "caution": "Some of these results are doubtful; see the notes after them.", "structure": {"cell": {"a": 16.658, "b": 6.52, "c": 9.452, "beta": 115.01}, "sites": [["Ag", "4c", 0.25, 0.25, 0], ["Ag", "4e", 0, 0.7192, 0.25], ["Mo", "8f", 0.102, 0.2173, 0.2252], ["Se", "8f", 0.167, 0.2543, 0.6102], ["O", "4e", 0, 0.1255, 0.25], ["O", "8f", 0.0575, 0.2638, 0.0289], ["O", "8f", 0.1095, 0.4586, 0.3066], ["O", "8f", 0.1224, 0.1036, 0.7059], ["O", "8f", 0.1776, 0.0984, 0.4758], ["O", "8f", 0.227, 0.2384, 0.2369]], "relaxed_in": "r²SCAN", "starting_structure": "a guess, made by putting other elements into another crystal's structure, and relaxing or resizing it with learned potentials"}, "values": {"gap_slope_with_pressure_meV_per_GPa": null, "gap_slope_with_log_volume_eV": null, "least_direct_gap_slope_with_log_volume_eV": null, "hydrostatic_bulk_modulus_GPa": 47.1}, "ground_state": {"method": "r²SCAN", "program": "dft", "energy_above_hull_meV_per_atom": 0, "band_gap_eV": 2.06, "magnetic_order": "none"}, "notes_on_the_results": {"notes": ["With 2% less and more volume (steps of 0.02 in ln V), and the shape and atoms relaxed, the pressure changes by +0.97 and −0.91 GPa, which is a bulk modulus of 47.1 GPa. Each 1% of volume changes a by 0.28%, b by 0.62% and c by −0.08%, and the angles too.", "The r²SCAN gap changes by −75 meV when squeezed and by +86 meV when stretched. Those make no single slope. The squeezed side alone gives a dE/d ln V of 3.77 eV and the stretched side 4.32, and neither counts as a result.", "The least direct gap changes by −63 meV when squeezed and by +84 meV when stretched. Those make no single slope. The squeezed side alone gives a dE/d ln V of 3.15 eV and the stretched side 4.19, and neither counts as a result."]}, "run_times": {"this_property": ["r²SCAN relaxation in a fixed cell, 9 runs (34 atoms, 100 k-points): from 32 s (6 steps) to 2.5 min (9 steps) on 16 vCPUs, summing to 14 min.", "r²SCAN single point with band energies, 3 runs (34 atoms, 24 k-points): from 11 s (bands at 50 k-points) to 50 s (bands at 51 k-points) on 16 vCPUs, summing to 1.7 min.", "Together these used 4.1 vCPU-hours."]}}